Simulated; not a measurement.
{"formula": "HgBr2", "space_group": "Cmc2_1", "property": "Bader charges", "method": {"name": "r²SCAN+rVV10, with Bader's analysis of the density", "program": "our DFT code", "known_error": "In our tests on over 100 crystals, our DFT code's and VASP's mean charges of an element differed by 0.01 e in the median, and by about 0.3 e at most, in perchlorates, where our DFT code's match a calculation with all the electrons."}, "notes": ["A Bader charge is not an oxidation state: in a salt it's usually smaller, and in an alloy it also counts how the atoms share the space.", "Our own script averages the atoms' charges, and gives any maximum of the density on a bond between two like atoms of a non-metal or metalloid to those atoms.", "The values leave out spin–orbit coupling.", "The remaining notes are on the crystal's structure and ground state.", "In a crystal of molecules, the gap in r²SCAN+rVV10 was typically 35 to 45% narrower than by G₀W₀ in our tests."], "structure": {"cell": {"a": 4.403, "b": 6.862, "c": 12.515}, "sites": [["Hg", "4a", 0, 0.1616, 0], ["Br", "4a", 0, 0.1119, 0.3683], ["Br", "4a", 0, 0.4355, 0.1316]], "relaxed_in": "r²SCAN+rVV10", "starting_structure": "a measured one from the Crystallography Open Database"}, "values": {"mean_charges_e": {"Hg": 0.72, "Br": -0.36}, "mean_basin_volumes_Å3": {"Hg": 23.1, "Br": 35.4}}, "ground_state": {"method": "r²SCAN+rVV10", "program": "our DFT code", "energy_above_hull_meV_per_atom": 0, "magnetic_order": "none"}, "run_times": {"this_property": ["Our DFT code, r²SCAN+rVV10 single point with Bader charges (6 atoms, 243 k-points): 23 s on 4 vCPUs (AMD EPYC)."]}}